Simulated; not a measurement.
{"title": "Diffusion of Zn through IrAl, by Al vacancies", "series": ["Guests in IrAl, on the Al site", "Zn in intermetallic compounds, on a host atom's site"], "method": "Plane-wave PAW DFT in our DFT code, in a neutral periodic cell of the ideal crystal, of fixed size, at 0 K, with no zero-point energy or spin–orbit coupling. The learned potential PET-OMat-S 1.0 proposed starting structures, and gives none of the values. r²SCAN relaxed them with quicker settings: a 2×2×2 k-mesh, a smearing of 0.2 eV, coarser grids, larger cores for a host's late metals, and plane waves that fade out around 390 eV. r²SCAN's energies are single points at those structures, on a 5×5×5 mesh (interpolated from a coarser one) with that cutoff at 570 eV and a search for lower electronic and magnetic states, and are extrapolated from a smearing of 0.1 eV to none. PBEsol, RPBE and optB86b-vdW gave single points on the coarse mesh, with spin only where r²SCAN has moments and with those structures stretched to each one's own lattice, and take r²SCAN's correction for the mesh.", "search": "The potential found 10 forms and tried 81 paths between them. r²SCAN then made 17 relaxations, screened the saddles that could matter by single points, and made 8 climbing-image elastic bands, from bent starts. No saddle's vibrations were calculated. The search allows one vacancy, within 5.4 Å of the guest, and at most one host atom on a wrong site, so it leaves out clusters of vacancies. This is diffusion through the perfect lattice, while in a real film grain boundaries are often much faster.", "definitions": "The migration barrier is the highest saddle of the lowest path found on which the guest can travel without end, over the defect's lowest form. The pair has to travel as a whole, so the vacancy must also get round the guest, or leave it and come back. A binding energy is positive where the two attract. The activation energies are the highest saddle over the lone guest on its site, with and without the cost of making the vacancy, and hold at low temperature while few guests are paired. But where a vacancy costs less than the binding energy, most guests on these sites are paired in equilibrium, so the one with equilibrium vacancies counts from the pair, and equals the migration barrier. Clusters aren't allowed for. A guest that prefers another sort of site has to pay that difference too. A removed host atom joins its own pure element (face-centred cubic Ir; face-centred cubic Al), so energies for different sites aren't for one equilibrium. A relaxation volume is by how much the defect would swell a free crystal, and directions are on the conventional cell's three axes.", "known_errors": "Against measurements, the main method's activation energies with equilibrium vacancies, taken at a pure element's chemical potential or midway between the two and not at these records' narrower limits, were 51% off on average (2.25 eV, and at worst 101% too high, for Mo in MoSi₂) for 10 cases in TiC, ZrC, NbC, NiAl, MoSi₂, TiSi₂, CoSi₂ and TiN, and 9 were too high. That misses our mark for the values. The other functionals erred alike. The cell's size and the search's limits explain a part. The rest, which wasn't tested, is probably that real samples are off stoichiometry, and diffuse by clusters of defects or along boundaries. So diffusion in a real film may be many decades faster. The barrier wasn't checked apart from the other terms. In tests, a final mesh 1.6 times as dense moved 9 barriers by 0.01 eV on average (0.4% of their size, and 0.03 eV at most), and 21 vacancies' formation energies by 0.03 eV on average (1.4% of their size, and 0.13 eV at most). Cells of twice the size moved 14 barriers by 0.09 eV on average (3.0% of their size, and 0.39 eV at most), and 12 vacancies' formation energies by 0.07 eV on average (2.3% of their size, and 0.29 eV at most). VASP in our DFT code's place moved 7 barriers by 0.01 eV on average (0.3% of their size, and 0.02 eV at most), and 4 vacancies' formation energies by 0.01 eV on average (0.3% of their size, and 0.02 eV at most). The search can miss a lower path or form. Of 53 routes that a test searched again, twice as hard and with other potentials, 4 ended with a saddle or a resting form over 0.1 eV lower, and 2 with one that much higher, by up to 23% of the barrier. Binding energies are less sure in proportion. The denser mesh moved 7 of them by 0.03 eV on average (9% of their size, and 0.06 eV at most), and the larger cells moved 10 by 0.04 eV (10%, and 0.14 eV at most).", "doubts": ["Some of these results are doubtful; see the notes after them."], "host": {"name": "IrAl", "structure": "CsCl type", "space_group": "Pm-3m (221)", "r²SCAN lattice constants, Å": [2.994, 2.994, 2.994], "r²SCAN bulk modulus, GPa": 250, "supercell": "108 sites, at least 12.7 Å from their images", "formation energy, eV per atom": {"r²SCAN": -1.04, "PBEsol": -0.93, "RPBE": -0.92, "optB86b-vdW": -0.93}, "r²SCAN mean Bader charges, e": {"Ir": -2.33, "Al": 2.33}}, "values": {"migration barrier, eV": {"r²SCAN": 2.46, "PBEsol": 2.38, "RPBE": 2.14, "optB86b-vdW": 2.18}, "vacancy's formation energy, eV": {"against pure Al": {"r²SCAN": 1.37, "PBEsol": 1.52, "RPBE": 1.24, "optB86b-vdW": 1.32}}, "binding energy of the lowest pair, eV": {"r²SCAN": -0.15, "PBEsol": -0.11, "RPBE": -0.1, "optB86b-vdW": -0.1}, "activation energy at a fixed concentration of vacancies, eV": {"r²SCAN": 2.61, "PBEsol": 2.49, "RPBE": 2.24, "optB86b-vdW": 2.29}, "r²SCAN binding energy of a pair 5.19 Å apart, eV": -0.17, "the path's highest hop that moves the guest": {"in which": "the guest moves 2.86 Å", "its top over the lowest pair, eV": {"r²SCAN": 1.98, "PBEsol": 1.99, "RPBE": 1.77, "optB86b-vdW": 1.84}}, "directions": "That barrier is for travel in all three dimensions.", "agreement": "r²SCAN, PBEsol, RPBE and optB86b-vdW put the migration barrier from 2.14 to 2.46 eV, a spread of 13% of r²SCAN's value."}, "rates": {"about": "Each is log₁₀ of a rate in s⁻¹, as ν exp(−E/kT) with that functional's energy. ν is 7.3 THz, the frequency in a sine-shaped well of the limiting hop's r²SCAN height, length and mass. That leaves out the entropy and the number of equivalent hops, which can add two or more decades, and an error of 0.1 eV is 0.75 decades at 400 °C.", "one pair's passages over the highest saddle": {"100 °C": {"r²SCAN": -20.4, "PBEsol": -19.3, "RPBE": -16.1, "optB86b-vdW": -16.6}, "400 °C": {"r²SCAN": -5.6, "PBEsol": -5.0, "RPBE": -3.2, "optB86b-vdW": -3.5}, "800 °C": {"r²SCAN": 1.3, "PBEsol": 1.7, "RPBE": 2.8, "optB86b-vdW": 2.6}}}, "the lowest form, in r²SCAN": {"form": "The guest is on a site of Al, 0.01 Å from its centre. Empty site: Al (4.2 Å from the guest).", "guest's nearest atoms' distances, Å": {"Ir": [2.6, 2.61, 2.62, 2.62, 2.62, 2.62, 2.63, 2.63], "Al": [2.96, 2.96, 2.97, 2.97, 2.98, 2.99]}, "guest's Bader charge, e": 0.63, "guest's Bader volume, Å³": 9.4, "guest's moment, μB": 0.0, "relaxation volume, Å³": -7.4, "atoms around the guest (x y z from it, Å)": "Ir 1.50 -1.51 1.50; Ir 1.50 1.51 1.50; Ir -1.53 1.51 1.51; Ir -1.53 -1.51 1.51; Ir 1.51 -1.51 -1.53; Ir 1.51 1.51 -1.53; Ir -1.52 -1.51 -1.52; Ir -1.52 1.51 -1.52; Al 0.01 -2.96 0.01; Al 0.01 2.96 0.01; Al 0.06 0.00 2.97; Al 2.97 0.00 0.06; Al -2.98 0.00 -0.01; Al -0.01 0.00 -2.99"}, "the highest saddle, in r²SCAN": {"on a hop in which": "an atom of Al moves 2.86 Å", "that atom's nearest atoms' distances, Å": {"Ir": [2.3, 2.3, 2.31, 2.31]}, "guest's nearest atoms' distances, Å": {"Ir": [2.59, 2.59, 2.6, 2.6, 2.65, 2.65, 2.66, 2.66], "Al": [2.96, 2.98, 3.01, 3.01, 3.03, 3.28]}, "guest's Bader charge, e": 0.62, "guest's Bader volume, Å³": 9.7, "guest's moment, μB": 0.0, "relaxation volume, Å³": 0.3, "atoms around the guest (x y z from it, Å)": "Ir 1.45 1.53 -1.51; Ir 1.45 -1.53 -1.51; Ir 1.32 1.66 1.51; Ir 1.32 -1.66 1.51; Ir -1.58 -1.50 -1.51; Ir -1.58 1.50 -1.51; Ir -1.58 -1.51 1.51; Ir -1.58 1.51 1.51; Al -0.03 0.00 -2.96; Al -0.01 0.00 2.98; Al -0.08 -3.01 -0.04; Al -0.08 3.01 -0.04; Al -3.03 0.00 0.00; Al 2.92 0.00 1.50"}, "path": {"about": "Energies here are r²SCAN's with the quicker settings, over form A, which is the lowest with the final ones. These hops can be repeated without end, and each round advances the guest by 2.12 Å along [1 0 -1] on average.", "forms": {"A": {"energy, eV": 0.0, "form": "The guest is on a site of Al, 0.01 Å from its centre. Empty site: Al (4.2 Å from the guest)."}, "B": {"energy, eV": 0.08, "form": "The guest is on a site of Al, 0.07 Å from its centre. Empty site: Al (2.9 Å from the guest)."}}, "hops": [{"from": "A", "to": "B", "in which": "an atom of Al moves 2.86 Å", "top, eV": 2.45}, {"from": "B", "to": "B", "in which": "the guest moves 2.86 Å", "top, eV": 1.97}, {"from": "B", "to": "A", "in which": "an atom of Al moves 2.86 Å", "top, eV": 2.45}]}, "notes_on_the_results": {"doubts": ["In r²SCAN this ideal crystal would gain by forming vacancies at any chemical potentials, so a real one probably differs from it, and nothing is given for an equilibrium.", "A host atom's hop limits the path, and atoms can take wrong sites well under its top. Cycles with two host atoms on wrong sites weren't tried, so the barrier is an upper bound."]}, "run_times": ["r²SCAN relaxation of the perfect supercell, in our DFT code (108 atoms): 48 s on 16 vCPUs (AMD EPYC).", "r²SCAN single points at the full cutoff, on the fine mesh with a search for lower electronic states, and on the coarse mesh, in our DFT code, 7 runs (107 to 108 atoms): 35 to 39 s each on one H100.", "single points in PBEsol, RPBE, optB86b-vdW, in our DFT code, 4 runs (107 to 108 atoms): 11 to 24 s each on one H100.", "relaxations of a reference crystal or molecule in each functional, in our DFT code, 8 runs (1 to 2 atoms): 6 to 16 s each on 8 vCPUs (AMD EPYC, Intel Xeon).", "a search for forms and paths with the learned potential PET-OMat-S 1.0, which only proposes structures (107 atoms): 602 s on 8 vCPUs (Intel Xeon).", "a stretch of the search for the lowest path, which is many r²SCAN relaxations and elastic bands, in our DFT code (107 atoms): 157 s on one H100.", "a search for single sites' forms with the learned potential PET-OMat-S 1.0, which only proposes structures, 2 runs (107 to 108 atoms): 38 to 178 s each on 4 vCPUs (AMD EPYC, Intel Xeon).", "r²SCAN relaxations of one site, in our DFT code, 2 runs (107 to 108 atoms): 41 to 69 s each on 8 vCPUs (AMD EPYC)."]}